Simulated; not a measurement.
{"formula": "YSc2Fe9", "space_group": "R-3m", "property": "plasma frequency and Fermi velocity", "method": {"name": "r²SCAN", "program": "The DFT code and BoltzTraP2 26.3.1", "known_error": "In our tests on 28 metals, its plasma frequencies missed the measured ones by 13% in the median and were mostly too high, most of all in the magnets Fe and FeSn, at 1.7 and 2.6 times the measured."}, "notes": ["BoltzTraP2 interpolated the bands from 396 irreducible k-points. The sums over the Fermi surface are at 300 K, without spin–orbit coupling. The plasma frequency is Drude's, unscreened. All electrons are taken to have one mean free path λ, which isn't calculated. Correlations that make electrons heavier are left out.", "These are the figures of the magnetic order that is given, and can change much with that order.", "The remaining notes are on the crystal's structure and ground state.", "r²SCAN puts the magnetic metals Cr, Fe and Co too low in energy beside many of their compounds, so one that has been made can seem unstable, most of all where that element is among its competing phases.", "r²SCAN can give a metal moments that are too large, or that the real one lacks, and can choose the wrong order."], "values": {"plasma_frequency_eV": 3.15, "rms_fermi_velocity_1e5_m_per_s": 3.06, "resistivity_times_mean_free_path_1e-16_ohm_m2": 18.9, "lowest_plasma_frequency_eV": 2.87, "highest_plasma_frequency_eV": 3.28, "resistivity_times_mean_free_path_along_best_axis_1e-16_ohm_m2": 17.6, "resistivity_times_mean_free_path_along_worst_axis_1e-16_ohm_m2": 22.3, "spin_polarisation_of_current_percent": 57}, "structure": {"cell": {"a": 5.051, "c": 23.95}, "sites": [["Y", "3a", 0, 0, 0], ["Sc", "6c", 0, 0, 0.1439], ["Fe", "3b", 0, 0, 0.5], ["Fe", "6c", 0, 0, 0.3329], ["Fe", "18h", 0.1666, 0.8334, 0.2501]], "relaxed_in": "r²SCAN", "starting_structure": "a calculated one from the Alexandria database"}, "ground_state": {"method": "r²SCAN", "program": "dft", "energy_above_hull_meV_per_atom": 11, "magnetic_order": "ferrimagnetic"}, "notes_on_the_results": {"notes": ["The plasma frequency is 3.28 eV in the ab plane and 2.87 along c, with a root mean square of 3.15.", "The resistivity times λ is 17.6 × 10⁻¹⁶ Ω m² in the ab plane and 22.3 along c, with a harmonic mean of 18.9.", "The mean plasma frequency is 2.79 eV for the majority spin and 1.47 eV for the minority spin, which add in squares. In these sums the two spins have 0.18 and 0.42 states per eV and atom, with root-mean-square velocities of 4.90 and 1.71 × 10⁵ m/s. With one relaxation time, the current's spin polarisation is 57%, in favour of the majority spin."]}, "run_times": {"this_property": ["r²SCAN single point with band energies, 5 runs (12 atoms, 500 k-points, spin-polarised): from 19 s (bands at 58 k-points) to 40 s (bands at 320 k-points) on 16 vCPUs (AMD EPYC), summing to 2.8 min.", "BoltzTraP2, band interpolation and Boltzmann transport, 3 runs (12 atoms): from 9 s (15 bands, 132 irreducible k-points) to 10 s (15 bands, 58 irreducible k-points) on 4 vCPUs (AMD EPYC), summing to 28 s.", "Together these used 46 vCPU-minutes."]}}